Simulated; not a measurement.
{"formula": "La2O2(SO4)", "space_group": "C2/c", "property": "vacancy", "of": {"defect": "La vacancy", "charge": 0}, "method": {"name": "r²SCAN supercell, relaxed in a fixed cell", "program": "dft", "known_error": "In 25 pure metals the vacancy's energy was 0.3 eV from the measured one on average and up to 1.1 eV off, and five vacancies other than O's in compounds with a gap were 0.2 to 1.1 eV too low; no alloy or metallic compound was checked, and of magnetic compounds only two oxides, whose O vacancies were 0.3 and 0.9 eV too high."}, "notes": ["It is in a supercell of 108 atoms that repeats every 11.3 Å.", "In the compound the chemical potential of La is at most its element's, and wherever it is lower, the vacancy costs less by as much.", "Only the neutral defect was calculated, though in a crystal with a gap a charged one may cost less.", "The remaining notes are on the crystal's structure and ground state.", "The gap in r²SCAN is typically 20 to 30% too narrow, by our tests."], "caution": "Some of these results are doubtful; see the notes after them.", "values": {"formation_energy_with_its_atom_put_in_its_element_eV": 13.39, "the_same_with_no_atom_moved_eV": 15.8, "element_as": "double hcp La (space group P6_3/mmc)", "change_of_net_moment_muB": 1.0}, "structure": {"cell": {"a": 14.409, "b": 4.288, "c": 8.389, "beta": 107.05}, "sites": [["La", "8f", 0.1673, 0.0057, 0.0836], ["S", "4e", 0, 0.442, 0.25], ["O", "8f", 0.001, 0.2387, 0.3941], ["O", "8f", 0.0888, 0.3657, 0.7931], ["O", "8f", 0.2473, 0.4869, 0.6236]], "relaxed_in": "r²SCAN", "starting_structure": "a calculated one from the Materials Project"}, "ground_state": {"method": "r²SCAN", "program": "dft", "energy_above_hull_meV_per_atom": 0, "magnetic_order": "none"}, "notes_on_the_results": {"notes": ["Relaxing moves the nearest atoms: 8 O by between 0.64 Å inwards and 0.35 Å outwards. That counts only the distance from the site, and the whole move is up to 1.24 Å. The distances that shorten by 0.4 Å or more, to under 3.6 Å, are 1 O–O from 2.92 to 1.32 Å, 1 La–O from 3.58 to 2.93 Å and 1 O–O from 3.49 to 2.96 Å.", "The crystal's gap in r²SCAN is 5.29 eV, and the vacancy leaves 1.0 empty states in it, about 1.5 eV above the valence band, and 2.0 empty states in it, about 4.9 eV above the valence band. Its filled levels lie up to about 0.2 eV above the valence band.", "Many real oxides, nitrides and halides trap a hole on one or two anions beside a cation's vacancy, and a functional without exact exchange tends to spread it. So such a vacancy's empty levels may lie much deeper in the gap, and nothing here shows that it is a shallow acceptor.", "A learned potential (PET-OMat) gave DFT its first guess. It also pushed the atoms around this vacancy to look for other minima, and the lowest that it reached in that way led DFT to the form that counts. Such a search can miss a still lower one. Eight further starting structures for DFT had a new bond between two of the vacancy's anions, or one anion moved into the empty site. Those gave no clearly lower form. Also relaxed: the same site from its first guess, 1.34 eV higher (its largest move is O's 0.36 Å); the same site from a starting structure with an anion in the empty site, 2.39 eV higher (its largest move is O's 2.95 Å, its shortest new contact is O–O at 1.35 Å and its highest filled level lies about 0.7 eV above the valence band); the same site from a starting structure with an anion in the empty site, 2.51 eV higher (its largest move is O's 2.42 Å, its shortest new contact is O–O at 1.34 Å and its highest filled level lies about 0.4 eV above the valence band); the same site from a starting structure with an anion in the empty site, 2.73 eV higher; the same site from a starting structure with an anion in the empty site, 2.91 eV higher."]}, "run_times": {"this_property": ["The learned potential PET-OMat, relaxations of a supercell with a vacancy (107 atoms, 1 defect position): 3.9 min on 16 vCPUs (AMD EPYC).", "r²SCAN relaxation in a fixed cell, 23 runs (4 k-points): from 45 s (107 atoms, 6 steps) to 3.8 min (107 atoms, spin-polarised, 15 steps) on 16 vCPUs (AMD EPYC), summing to 41 min.", "r²SCAN single point, 30 runs: from 8 s (18 atoms, 96 k-points) to 2.5 min (107 atoms, 16 k-points, spin-polarised) on 16 vCPUs (AMD EPYC), summing to 25 min.", "r²SCAN single point (18 atoms, 24 k-points): 8 s on 4 vCPUs (AMD EPYC).", "Together these used 19 vCPU-hours.", "Its runs, timed or not, include those on the perfect crystal, but not any shared ones behind its element's energy."]}}